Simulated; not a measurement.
{"formula": "Mg2RuIr5B2", "space_group": "P4/mbm", "property": "Mössbauer parameters", "of": {"nucleus": "193Ir"}, "method": {"name": "r²SCAN", "program": "dft", "known_error": "These runs use the DFT code's usual PAW data, as the ground state did."}, "notes": ["The hyperfine field rests on the calculated magnetic order, leaves out its orbital and dipolar parts, which can be as large, and isn't given as a value. It has hardly been tested at this nucleus, and may be several times off.", "Spin–orbit coupling is left out, which can move the gradients at and beside Ir. In our tests it moved some heavy elements' by next to nothing, and Bi's in Bi₂Se₃ by over half.", "The gradients are those of the magnetic state, whose order, uneven filling of the orbitals or slight distortion can give a site a gradient or an asymmetry that the structure's symmetry forbids.", "Where the asymmetry is near 1, the signs and Vzz's axis say little.", "The remaining notes are on the crystal's structure and ground state.", "The magnetic orders were compared without spin–orbit coupling, which is strong on Ru, and can change which is lowest.", "r²SCAN can give a metal moments that are too large, or that the real one lacks, and can choose the wrong order."], "structure": {"cell": {"a": 9.545, "c": 2.902}, "sites": [["Mg", "4g", 0.1774, 0.6774, 0], ["Ru", "2a", 0, 0, 0], ["Ir", "2c", 0, 0.5, 0.5], ["Ir", "8j", 0.0721, 0.2203, 0.5], ["B", "4g", 0.3773, 0.8773, 0]], "relaxed_in": "r²SCAN", "starting_structure": "a calculated one from the Alexandria database"}, "values": {"sites": {"Ir1": {"isomer_shift_mm_per_s": -0.15, "quadrupole_splitting_mm_per_s": -1.27, "Vzz_1e21_V_per_m2": -7.21, "asymmetry": 0.95, "Vzz_axis": "at right angles to c", "contact_hyperfine_field_T": null}, "Ir2": {"isomer_shift_mm_per_s": -0.07, "quadrupole_splitting_mm_per_s": 1.7, "Vzz_1e21_V_per_m2": 10.7, "asymmetry": 0.44, "Vzz_axis": "at right angles to c", "contact_hyperfine_field_T": null}}, "mean_isomer_shift_mm_per_s": -0.08}, "ground_state": {"method": "r²SCAN", "program": "dft", "energy_above_hull_meV_per_atom": 45, "magnetic_order": "antiferromagnetic"}, "notes_on_the_results": {"notes": ["The parameters are for atoms at rest. Velocities are for the γ ray of 73 keV. The splitting has the sign of eQVzz, for the ground level's tabulated quadrupole moment Q of +751 mb (Stone, IAEA, INDC(NDS)-0833, 2021). A site's number counts its element's sites in the structure's order.", "At Ir1 the calculation gives a contact hyperfine field of zero.", "At Ir2 the calculation gives a contact hyperfine field of zero.", "By Löwdin's projections in the DFT code, Ir1's d orbitals hold 8.02 electrons, and dxy + dx²−y² − (dxz + dyz)/2 − dz² is +0.34, with z along the axis of Vzz; Ir2's d orbitals hold 8.05 electrons, and dxy + dx²−y² − (dxz + dyz)/2 − dz² is −0.40, with z along the axis of Vzz. These counts move charge from anions to cations, so they compare only between sites with like neighbours, and to about 0.03 electron. A positive imbalance makes Vzz more positive, but uneven p orbitals, which aren't counted, often outweigh it.", "The isomer shift is against Ir metal, from the density at the nucleus by a straight line that is fitted to the measured shifts of 7 sites. So few sites make the known error itself unsure, and five of them are complex ions, which we calculated in salts of our own choice.", "The remaining notes are on the crystal's structure and ground state.", "Spin–orbit coupling takes the ground state's density of states at the Fermi level from 0.28 to 0.35 per eV per atom."]}, "run_times": {"this_property": ["r²SCAN single point with electric field gradients (40 atoms, 192 k-points, spin-polarised): 3.3 min on 16 vCPUs (Intel Xeon).", "r²SCAN single point with electric field gradients on a coarser k-mesh as a check (40 atoms, 90 k-points, spin-polarised): 88 s on 16 vCPUs (Intel Xeon).", "r²SCAN single point (40 atoms, 180 k-points, spin-polarised): 2.3 min on 16 vCPUs (Intel Xeon).", "Together these used 1.9 vCPU-hours."]}}